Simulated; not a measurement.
{"material": "amorphous SiO₂/largely crystalline HfO₂ with an oxide layer of 75% Ce and 25% Dy", "family": "dipole layers between amorphous silica and largely crystalline hafnia", "design": {"dopant": "Ce", "codopant": "Dy", "share": 25}, "added_cations_1e14_per_cm2": {"Ce": 5.44, "Dy": 1.81}, "method": "Learned potentials made this structure. NEP89 quenched the two films, and PET-MAD relaxed them, and then, with every mass set to 25 u, melted the middle of the stack at 5000 K, held it at 3200 K for 4.5 ps, cooled it to 1400 K in 9 ps and then to 100 K, and relaxed it. r²SCAN in our DFT code at 500 eV (PAW, Γ point, dipole correction) then relaxed it for up to 12 steps, towards 0.12 eV/Å. Atoms tagged 0 stayed where the potentials put them, and those tagged 2 moved as one body. The undoped stacks' and crystalline oxides' values were calculated beforehand in our DFT code, with the same PAW files. A threshold shift is the vacuum step of a blank, which is the same stack with a layer of HfO₂, less this stack's. The learned potential is poor for open 4f shells, so it melted Y in place of Dy, and only the DFT relaxation tells the two apart. There Dy is trivalent, with its 4f electrons held in the core, so their levels are left out of the gap.", "check_against_measurements": "This method missed its check: for six elements, differences between mean shifts were 0.32 V off, where 0.25 was allowed and predicting no change gives 0.44. That supports a large change's direction, and not its size. The other quantities are unchecked. No measured shift was compared for Ce. Measured with Dy alone, in other stacks: about −0.25 V from a 1 nm cap, of which an unknown share reached the interface (Van Elshocht et al., Journal of Vacuum Science and Technology B 27, 209, 2009).", "limits": "There is no silicon channel, gate metal or fixed charge, and the layer was put at the interface by hand. The potentials have no explicit long-range electrostatics. PET-MAD's energies favour large dipoles more than r²SCAN's do, so it probably exaggerates differences between layers. The slab's free faces can set its gap. The melt's height is fixed by an assumed volume for each oxide, which the added thickness mostly repeats.", "note": "This is one small glass. Its step scatters from glass to glass by 0.6 to 1.2 V, depending on the layer, so only the mean of many is a prediction. A state's shares are as our DFT code divides it among the atoms, and another division would give other shares.", "caution": "Some of these results are doubtful; see the notes after them.", "zero_of_the_shifts": "The blank only adds HfO₂ to HfO₂, which should shift nothing, yet its vacuum step lies 0.26 ± 0.05 V from that of the stack with no layer, for an unknown cause. So the zero of these shifts is unsure by about that much, and those from the blank were mostly more negative than the measured ones.", "threshold_shift_of_all_cells_V": {"mean": -0.391, "standard_error": 0.057, "cells": 126, "mean_from_the_stack_with_no_layer": -0.13}, "r2SCAN": {"vacuum_step_hafnia_less_silica_eV": -1.521, "slab_gap_eV": 1.636, "highest_filled_state_shares": {"O": 0.91, "Si": 0.0, "Hf": 0.04, "Ce": 0.04, "Dy": 0.0}, "lowest_empty_state_shares": {"O": 0.03, "Si": 0.0, "Hf": 0.0, "Ce": 0.97, "Dy": 0.0}, "threshold_shift_V": -0.255, "largest_force_left_eV_per_angstrom": 0.103, "dopants": {"Ce": {"effective_coordination_number": 5.33, "oxygen_bond_angstrom": 2.249, "share_of_its_oxygens_on_Si": 0.55, "share_of_its_oxygens_on_Hf": 0.48}, "Dy": {"effective_coordination_number": 6.47, "oxygen_bond_angstrom": 2.323, "share_of_its_oxygens_on_Si": 0.57, "share_of_its_oxygens_on_Hf": 0.64}}, "Si_O_Si_bridges": 39, "oxygens_on_one_Si": 20, "O_O_bonds": 0}, "structure_from_the_learned_potentials": {"cell_angstrom": [10.5, 10.5, 30.0], "elements": "O O Si O Si Si Si O O O O Si O O O O O O O Si O Si O Si O Si Si O O Si O Si O O O O O Si O O Si O Si Si O O Si O O O O Si Si O O O Si O Si O O O O O O O O Si O Si Si O O O O O Hf O O Hf Hf Hf O O Hf O O O O O Hf O O Hf Hf Hf Hf O O O O O Hf O Hf O O O Hf O O O O O O O Hf Hf Hf Hf Hf O Hf Hf O O O O O O Hf O O Hf O O O Hf O O Hf O O O O O Ce Dy O Dy O O O Ce Ce O Ce O O O Ce O O O Ce O O", "tags": "10101110010010010110101010010010010000111011101000000100111001110110001011212111111121122221121212111121122121122222111111212111111121111221111111111111111111111111111", "positions_angstrom": [[9.229, 5.243, 14.205], [4.858, 1.587, 7.632], [3.274, 7.262, 9.995], [4.294, 5.002, 6.711], [4.57, 2.639, 13.739], [9.624, 3.823, 14.844], [5.505, 6.704, 16.211], [9.667, 4.363, 6.115], [8.791, 8.791, 8.258], [6.058, 2.449, 14.392], [9.619, 6.216, 7.778], [8.195, 3.984, 6.736], [4.327, 6.42, 10.944], [8.882, 0.385, 5.164], [7.023, 5.058, 6.38], [9.487, 2.667, 10.486], [2.601, 3.229, 5.899], [3.674, 1.354, 9.998], [7.939, 4.873, 10.656], [2.325, 1.642, 6.0], [7.664, 1.327, 11.74], [7.65, 1.052, 6.01], [2.089, 9.318, 13.812], [9.894, 7.629, 8.515], [0.248, 5.95, 12.153], [5.708, 5.776, 6.967], [1.197, 8.036, 6.239], [2.624, 6.186, 14.777], [0.794, 8.129, 7.836], [0.125, 5.529, 6.684], [2.021, 2.576, 12.074], [8.999, 10.402, 8.264], [2.305, 1.253, 7.603], [10.187, 0.628, 12.139], [0.942, 1.291, 5.257], [7.701, 0.554, 7.562], [5.988, 5.991, 8.555], [3.509, 1.893, 8.51], [2.66, 0.188, 12.028], [4.238, 4.201, 13.479], [9.859, 6.511, 13.391], [0.524, 9.231, 5.386], [3.162, 1.639, 11.527], [3.013, 9.055, 12.342], [1.926, 6.393, 18.184], [8.339, 3.732, 8.332], [1.918, 7.706, 14.472], [3.242, 3.494, 8.519], [4.696, 9.592, 7.076], [5.389, 7.23, 6.306], [7.774, 2.646, 5.957], [4.857, 0.524, 6.374], [4.173, 8.086, 6.983], [10.436, 4.788, 9.773], [3.883, 7.493, 8.477], [3.593, 0.827, 5.391], [9.006, 4.024, 9.802], [7.499, 10.216, 15.723], [0.451, 6.083, 10.566], [1.544, 5.079, 7.344], [6.196, 0.616, 5.476], [4.928, 7.28, 14.766], [2.964, 8.699, 10.674], [1.938, 6.344, 10.024], [0.556, 6.672, 5.618], [9.113, 0.246, 9.801], [4.639, 1.924, 12.227], [10.387, 0.167, 5.744], [2.803, 8.039, 6.123], [2.924, 4.26, 7.114], [9.148, 1.23, 11.08], [10.269, 0.291, 7.354], [5.2, 2.607, 21.309], [8.598, 0.973, 21.998], [6.205, 4.424, 23.013], [8.643, 7.465, 12.971], [1.93, 6.17, 23.989], [5.215, 6.193, 21.486], [4.573, 9.545, 17.437], [1.89, 6.149, 20.133], [4.216, 6.142, 13.151], [1.573, 9.502, 20.33], [6.969, 0.677, 18.941], [8.581, 7.86, 22.073], [9.616, 0.921, 23.767], [7.694, 2.736, 20.345], [2.352, 0.873, 20.65], [6.204, 0.923, 23.02], [8.402, 2.671, 24.114], [3.26, 7.922, 23.951], [7.093, 6.176, 22.394], [1.206, 1.165, 16.28], [9.961, 10.473, 14.757], [1.931, 9.667, 23.993], [4.22, 7.929, 22.1], [7.094, 2.672, 22.395], [1.987, 2.817, 20.016], [8.4, 6.166, 24.11], [8.599, 8.841, 18.1], [7.656, 9.513, 20.511], [1.964, 8.316, 16.075], [10.151, 9.941, 20.199], [9.617, 4.422, 23.754], [8.16, 6.172, 20.206], [6.665, 9.789, 17.386], [3.256, 0.919, 23.94], [0.179, 2.663, 23.051], [0.597, 4.626, 20.43], [7.094, 9.673, 22.398], [8.553, 4.396, 22.068], [2.753, 6.224, 22.121], [8.399, 9.667, 24.12], [0.178, 6.169, 23.054], [0.178, 9.667, 23.062], [6.203, 7.923, 23.021], [0.891, 4.416, 24.827], [4.183, 4.463, 22.086], [4.034, 0.893, 22.061], [10.4, 2.705, 17.45], [9.122, 4.352, 20.002], [5.836, 2.312, 19.163], [0.462, 7.603, 20.356], [9.616, 7.922, 23.763], [8.978, 8.074, 19.974], [3.258, 4.423, 23.939], [3.134, 7.988, 20.033], [3.836, 2.041, 19.01], [2.68, 9.503, 22.157], [3.42, 1.777, 14.543], [6.444, 3.849, 18.214], [6.288, 3.474, 16.272], [5.082, 9.718, 21.529], [0.89, 0.922, 24.836], [8.798, 0.858, 19.856], [4.265, 6.546, 17.215], [6.573, 7.855, 16.588], [3.222, 4.49, 20.234], [1.929, 2.668, 23.987], [0.889, 7.916, 24.834], [1.786, 3.193, 18.005], [3.086, 8.206, 17.756], [10.391, 2.309, 19.691], [9.878, 2.653, 13.756], [2.775, 2.781, 22.136], [9.4, 0.957, 17.774], [6.169, 6.493, 12.695], [3.452, 1.496, 16.878], [8.083, 1.187, 14.102], [9.364, 4.248, 18.089], [2.494, 4.984, 16.58], [6.606, 8.734, 10.416], [7.028, 9.948, 13.17], [4.646, 9.116, 12.614], [1.117, 1.126, 13.677], [10.359, 9.814, 16.672], [10.0, 7.347, 10.094], [5.953, 10.368, 11.343], [5.659, 1.541, 17.08], [4.174, 3.566, 16.396], [0.443, 3.946, 15.806], [6.942, 8.139, 14.08], [2.636, 7.422, 12.803], [0.306, 7.373, 14.381], [1.729, 9.65, 18.342], [6.621, 6.534, 10.516], [6.317, 5.385, 15.794], [8.412, 3.094, 15.737]]}, "structure_after_r2SCAN": {"cell_angstrom": [10.5, 10.5, 30.0], "elements": "O O Si O Si Si Si O O O O Si O O O O O O O Si O Si O Si O Si Si O O Si O Si O O O O O Si O O Si O Si Si O O Si O O O O Si Si O O O Si O Si O O O O O O O O Si O Si Si O O O O O Hf O O Hf Hf Hf O O Hf O O O O O Hf O O Hf Hf Hf Hf O O O O O Hf O Hf O O O Hf O O O O O O O Hf Hf Hf Hf Hf O Hf Hf O O O O O O Hf O O Hf O O O Hf O O Hf O O O O O Ce Dy O Dy O O O Ce Ce O Ce O O O Ce O O O Ce O O", "tags": "10101110010010010110101010010010010000111011101000000100111001110110001011212111111121122221121212111121122121122222111111212111111121111221111111111111111111111111111", "positions_angstrom": [[9.534, 5.221, 14.38], [4.858, 1.587, 7.632], [3.381, 7.256, 10.032], [4.294, 5.002, 6.711], [4.727, 2.489, 13.717], [9.836, 3.737, 14.896], [5.756, 6.54, 16.121], [9.667, 4.363, 6.115], [8.791, 8.791, 8.258], [6.21, 2.274, 14.355], [9.619, 6.216, 7.778], [8.195, 3.984, 6.736], [4.362, 6.263, 10.918], [8.882, 0.385, 5.164], [7.023, 5.058, 6.38], [9.655, 2.622, 10.351], [2.601, 3.229, 5.899], [3.657, 1.327, 9.986], [8.03, 4.818, 10.676], [2.325, 1.642, 6.0], [7.656, 1.566, 11.651], [7.65, 1.052, 6.01], [2.318, 9.306, 13.924], [9.894, 7.629, 8.515], [0.314, 6.057, 12.213], [5.708, 5.776, 6.967], [1.197, 8.036, 6.239], [2.752, 6.023, 14.723], [0.794, 8.129, 7.836], [0.125, 5.529, 6.684], [2.098, 2.518, 12.106], [8.999, 10.402, 8.264], [2.305, 1.253, 7.603], [10.039, 0.64, 12.222], [0.942, 1.291, 5.257], [7.701, 0.554, 7.562], [5.988, 5.991, 8.555], [3.509, 1.893, 8.51], [2.667, 0.126, 12.028], [4.434, 4.056, 13.45], [10.021, 6.536, 13.556], [0.524, 9.231, 5.386], [3.215, 1.565, 11.531], [3.26, 9.088, 12.451], [2.229, 6.195, 18.199], [8.339, 3.732, 8.332], [2.184, 7.63, 14.513], [3.242, 3.494, 8.519], [4.696, 9.592, 7.076], [5.389, 7.23, 6.306], [7.774, 2.646, 5.957], [4.857, 0.524, 6.374], [4.173, 8.086, 6.983], [10.504, 4.836, 9.819], [3.883, 7.493, 8.477], [3.593, 0.827, 5.391], [9.094, 4.014, 9.78], [7.404, 10.102, 15.471], [0.466, 6.154, 10.616], [1.544, 5.079, 7.344], [6.196, 0.616, 5.476], [5.06, 7.126, 14.739], [3.336, 8.698, 10.78], [1.94, 6.515, 10.094], [0.556, 6.672, 5.618], [9.009, 0.224, 9.824], [4.716, 1.792, 12.192], [10.387, 0.167, 5.744], [2.803, 8.039, 6.123], [2.924, 4.26, 7.114], [9.148, 1.283, 11.05], [10.269, 0.291, 7.354], [5.52, 2.409, 21.291], [8.923, 0.768, 21.964], [6.533, 4.224, 22.985], [8.741, 7.442, 13.267], [2.258, 5.97, 23.962], [5.542, 5.993, 21.465], [4.931, 9.312, 17.548], [2.184, 5.938, 20.148], [4.35, 5.984, 13.112], [1.855, 9.302, 20.34], [7.25, 0.487, 18.874], [8.91, 7.691, 22.041], [9.943, 0.722, 23.739], [7.99, 2.532, 20.304], [2.622, 0.671, 20.64], [6.531, 0.723, 22.992], [8.729, 2.471, 24.086], [3.588, 7.722, 23.923], [7.421, 5.976, 22.366], [1.483, 0.956, 16.329], [10.107, 10.45, 14.866], [2.258, 9.467, 23.965], [4.546, 7.728, 22.085], [7.422, 2.473, 22.367], [2.3, 2.618, 20.002], [8.727, 5.966, 24.082], [8.9, 8.658, 18.018], [7.954, 9.318, 20.462], [2.346, 8.16, 16.119], [10.44, 9.738, 20.132], [9.945, 4.222, 23.726], [8.459, 5.975, 20.218], [6.937, 9.628, 17.291], [3.584, 0.72, 23.912], [0.507, 2.464, 23.023], [0.892, 4.419, 20.413], [7.422, 9.474, 22.37], [8.876, 4.179, 22.048], [3.081, 6.03, 22.103], [8.727, 9.468, 24.092], [0.506, 5.969, 23.026], [0.505, 9.468, 23.035], [6.531, 7.724, 22.993], [1.218, 4.217, 24.799], [4.51, 4.263, 22.062], [4.355, 0.693, 22.038], [10.69, 2.488, 17.473], [9.416, 4.15, 19.984], [6.116, 2.129, 19.127], [0.754, 7.4, 20.351], [9.944, 7.722, 23.735], [9.278, 7.889, 19.931], [3.586, 4.224, 23.911], [3.442, 7.788, 20.032], [4.113, 1.853, 19.015], [3.01, 9.308, 22.138], [3.552, 1.668, 14.518], [6.66, 3.694, 18.182], [6.53, 3.316, 16.237], [5.408, 9.516, 21.516], [1.218, 0.722, 24.808], [9.07, 0.652, 19.804], [4.561, 6.36, 17.18], [6.834, 7.706, 16.44], [3.528, 4.294, 20.228], [2.257, 2.469, 23.96], [1.217, 7.716, 24.807], [2.085, 3.004, 17.987], [3.438, 7.99, 17.834], [10.682, 2.103, 19.653], [10.048, 2.642, 13.731], [3.102, 2.575, 22.114], [9.657, 0.748, 17.724], [6.238, 6.51, 12.621], [3.702, 1.373, 16.846], [8.276, 1.113, 13.964], [9.628, 4.034, 18.075], [2.721, 4.827, 16.548], [6.548, 8.66, 10.309], [7.436, 9.89, 12.784], [4.873, 9.331, 12.781], [1.215, 1.071, 13.7], [10.752, 9.599, 16.676], [9.965, 7.365, 10.103], [6.136, 10.402, 11.195], [5.902, 1.396, 17.06], [4.386, 3.401, 16.356], [0.691, 3.72, 15.821], [6.918, 8.276, 13.988], [2.914, 7.449, 12.883], [0.54, 7.42, 14.47], [2.029, 9.432, 18.353], [6.68, 6.471, 10.481], [6.51, 5.2, 15.694], [8.588, 2.992, 15.709]]}, "notes_on_the_results": {"known_limit": "Where our DFT code holds a lanthanide's 4f shell in the core, it uses pslibrary's PAW files with an added f projector. That projector was set by agreement with VASP, so a repeat in VASP isn't wholly independent. "}, "run_times": ["melt and quench of 2 cells with the learned potential PET-MAD, 64 runs (167 atoms): 2,269 to 6,037 s each on 4 vCPUs (AMD EPYC, Intel Xeon).", "r²SCAN relaxation in our DFT code, 127 runs (167 atoms): 453 to 4,989 s each on 16 vCPUs (AMD EPYC, Intel Xeon).", "HSE06 single point in our DFT code, 4 runs (167 atoms): 740 to 1,771 s each on 16 vCPUs (Intel Xeon).", "r²SCAN relaxation in our DFT code, with no result as it passed its time limit: 21,604 s on 16 vCPUs (Intel Xeon)."]}